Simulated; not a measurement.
{"formula": "RbSrAcCl6", "space_group": "P-31c", "property": "orbital make-up of the electronic states", "method": {"name": "r²SCAN+rVV10, with Löwdin's projections of the states", "program": "our DFT code", "known_error": "In our tests on 61 crystals, our DFT code and VASP agreed within 0.05 eV on a centre and 1 point on a share nine times in ten, but another choice of orbitals often changes a share by 10 to 60% of itself, and typically moves a centre by 0.1 eV, or by 0.3 for an early metal's d and 0.7 for a metal's p."}, "notes": ["Our DFT code projects the states on free atoms' orbitals, made orthogonal by Löwdin's method, and our own script averages over energy, so counts and shares are approximate.", "A shell's centre is the mean energy of the middle 80% of its filled states, over all its element's atoms, and its marks are the means around their 10% and 90% points. Its count includes its share of the bonds, so a formally empty shell has one too.", "Energies are from the valence-band top, and states are counted down to −12 eV, or −17 for Rb 4p, Ac 6d and Cl 3p. A shell may have gaps between its marks, so its centre is a mean and needn't be a level. Weight in a distant band can pull a mark far out, and the centre too.", "The shares of the highest filled and the lowest empty state are means over any states that are degenerate with them. Those within 0.3 eV can differ, since a flatter band nearby can outweigh that state.", "The empty d shell of Sr is projected on for the shares, and not for the counts.", "The d shells of Sr and Ac are wide enough to take in part of the neighbours' states, so their weight in the filled states can be too high.", "The f shell of Ac is empty in the free atom, so its count is mixed in from other states, and its weight in the filled states depends much on the projection.", "These states are calculated without spin–orbit coupling, which would split Rb 4p.", "The remaining notes are on the crystal's structure and ground state.", "The gap of a halide in r²SCAN+rVV10 is typically 25 to 35% too narrow, by our tests."], "caution": "Some of these results are doubtful; see the notes after them.", "structure": {"cell": {"a": 7.675, "c": 12.765}, "sites": [["Rb", "2b", 0, 0, 0], ["Sr", "2c", "1/3", "2/3", 0.25], ["Ac", "2d", "2/3", "1/3", 0.25], ["Cl", "12i", 0, 0.3661, 0.6293]], "relaxed_in": "r²SCAN+rVV10", "starting_structure": "a calculated one from the Alexandria database"}, "values": {"filled_shells": {"Rb 4p": {"electrons_per_atom": 6.0, "centre_eV": -7.97, "lower_mark_eV": -8.0, "upper_mark_eV": -7.9}, "Ac 6d": {"electrons_per_atom": 1.5, "centre_eV": null, "lower_mark_eV": null, "upper_mark_eV": -0.7}, "Ac 5f": {"electrons_per_atom": 0.5, "centre_eV": -0.65, "lower_mark_eV": -6.0, "upper_mark_eV": -0.2}, "Cl 3p": {"electrons_per_atom": 5.6, "centre_eV": -0.73, "lower_mark_eV": -1.5, "upper_mark_eV": -0.2}}, "shares_within_0.3_eV_of_the_valence_band_top_percent": {"Cl 3p": 96, "Ac 5f": 1, "Ac 6d": 1, "Sr 4d": 1, "the rest": 1}, "shares_within_0.3_eV_of_the_conduction_band_bottom_percent": {"Ac 6d": 10, "Cl 3p": 2, "Ac 5f": 1, "Sr 4d": 1, "the rest": 86}, "shares_of_the_highest_filled_state_percent": {"Cl 3p": 97, "Ac 5f": 2, "the rest": 1}, "shares_of_the_lowest_empty_state_percent": {"Ac 6d": 5, "Ac 5f": 1, "Sr 4d": 1, "the rest": 93}}, "ground_state": {"method": "r²SCAN+rVV10", "program": "our DFT code", "energy_above_hull_meV_per_atom": 128, "magnetic_order": "none"}, "notes_on_the_results": {"notes": ["Part of Ac 6d lies far down, among the s bands, which pull its lower mark down to −12.9 eV, and can pull its centre too, which comes out at −3.45 eV, so neither is given as a value.", "The highest energy at which Rb 4p holds most of the states is −7.93 eV, and the next band begins 6.25 eV above that.", "The rest of the states lies in shells that aren't named, such as most elements' outer s, or in no orbital, as between the atoms. At the conduction-band bottom it is so large that the named shells are a poor description. Most metals' empty p shells aren't projected on, so their neighbours' counts and shares take in part of that weight."]}, "run_times": {"this_property": ["Our DFT code, r²SCAN+rVV10 single point with density of states, 2 runs (18 atoms, 48 k-points, 405-point k-mesh for the density of states): 22 to 63 s each on 16 vCPUs.", "Of these, the runs added for the analysis of the shells (methods run: r²SCAN+rVV10) used 5.9 vCPU-minutes.", "Of these, the runs added for the analysis of the band edges (methods run: r²SCAN+rVV10) used 17 vCPU-minutes.", "A calculation may also rest on runs that weren't added for it."]}}